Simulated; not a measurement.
{"formula": "La5P4Se", "space_group": "Immm", "property": "relaxed structure and formation energy", "method": {"name": "r²SCAN+rVV10", "program": "dft"}, "notes": ["A learned potential took the relaxation's first steps, and DFT finished it. No distortion of lower symmetry was looked for, except any that an order of spins or orbitals brings, so the crystal may be unstable against one.", "The hull is built from a list of measured and predicted phases of these elements, in the same method. Most of those were relaxed by a learned potential and then loosely by DFT, which in a few left the potential's cell as it was.", "The states at the Fermi level are averaged over about 0.1 eV.", "A label such as La1 counts that element's sites, in the structure's order.", "The formation energy is relative to double hcp La, black P (measured enthalpies usually start from red P or else from white P, which lies higher) and trigonal Se.", "Our list of phases has no other structure of this formula, so none was compared."], "values": {"formation_energy_eV_per_atom": -1.963, "energy_above_hull_meV_per_atom": 3, "cohesive_energy_eV_per_atom": 5.77, "band_gap_eV": 0.0, "states_at_fermi_level_per_eV_per_atom": 0.22, "unenhanced_sommerfeld_coefficient_mJ_per_K2_per_mol_of_atoms": 0.52, "density_g_per_cm3": 5.38, "volume_Å3_per_atom": 27.71, "magnetic_order": "none", "dimensions_of_bonding": 3, "is_polar": false, "nearest_neighbours_Å": {"La–P": 2.94, "La–Se": 3.02}, "neighbours": {"La1": "4 P at 3.01 Å and 2 Se at 3.02 Å [LaP₄Se₂ octahedron]", "La2": "6 P (2 at 3.02, 2 at 3.03 and 2 at 3.04 Å) [LaP₆ octahedron]", "La3": "4 P (2 at 2.94 and 2 at 3.03 Å) and 2 Se at 3.12 Å [LaP₄Se₂ octahedron, angles 87 to 93°]", "P1": "6 La (2 at 3.01, 2 at 3.03 and 2 at 3.04 Å)", "P2": "6 La (2 at 2.94, 2 at 3.02 and 2 at 3.03 Å)", "Se": "6 La (2 at 3.02 and 4 at 3.12 Å)"}, "lowest_mixture_of_other_formulas": [{"formula": "La6P5Se", "space_group": "C2/m", "share_of_atoms": 0.8, "formation_energy_eV_per_atom": -1.948, "structure_is_from": "Alexandria"}, {"formula": "La3P2Se", "space_group": "P-3m1", "share_of_atoms": 0.2, "formation_energy_eV_per_atom": -2.04, "structure_is_from": "OQMD"}], "energy_above_that_mixture_meV_per_atom": 3}, "structure": {"cell": {"a": 4.275, "b": 6.05, "c": 21.429}, "sites": [["La", "2a", 0, 0, 0], ["La", "4i", 0, 0, 0.1996], ["La", "4i", 0, 0, 0.3942], ["P", "4j", 0.5, 0, 0.0988], ["P", "4j", 0.5, 0, 0.2998], ["Se", "2d", 0.5, 0, 0.5]], "relaxed_in": "r²SCAN+rVV10", "before_relaxation": {"source": "a calculated one from the Alexandria database", "space_group": "Immm", "cell": {"a": 4.278, "b": 6.054, "c": 21.46}, "sites": [["La", "2a", 0, 0, 0], ["La", "4i", 0, 0, 0.1997], ["La", "4i", 0, 0, 0.3939], ["P", "4j", 0.5, 0, 0.0988], ["P", "4j", 0.5, 0, 0.2997], ["Se", "2d", 0.5, 0, 0.5]]}}, "notes_on_the_results": {"notes": ["Through their 4 P and 2 Se, La1 and La3 each share edges with 12 La, and corners with 6 La (La–P/Se–La 174 to 180°). Through its 6 P, La2 shares edges with 12 La, and corners with 6 La (La–P–La 178 to 180°).", "The relaxed crystal is itself among the listed phases, one from Alexandria.", "No lower state came from starting with parallel spins."], "on_the_method": {"known_error": "On compounds with a large volume per atom in our tests, it missed measured formation enthalpies by 0.06 eV per atom and volumes by 1.7% on average. Its competing phases and elements may have used any of our builds. Put on one zero, their energies agreed within 0.13 meV per atom in nine of ten, but about one magnetic run in fifty ended in another state."}}, "run_times": {"relaxation_and_ground_state": ["The learned potential PET-MAD, first guess at the structure, which DFT may not use (10 atoms): 9 s on 4 vCPUs (AMD EPYC).", "r²SCAN+rVV10 single point, 2 runs (10 atoms): 12 s (120 k-points, light settings) and 14 s (36 k-points, spin-polarised) on 4 vCPUs (AMD EPYC).", "r²SCAN+rVV10 single point, 3 runs (10 atoms): from 7 s (120 k-points, spin-polarised, light settings) to 10 s (336 k-points) on 16 vCPUs (AMD EPYC), summing to 25 s.", "r²SCAN+rVV10 relaxation (10 atoms, 200 k-points, 4 steps): 13 s on 16 vCPUs (AMD EPYC).", "r²SCAN+rVV10 single point with band energies (10 atoms, 160 k-points, bands at 156 k-points): 18 s on 16 vCPUs (AMD EPYC).", "Together these used 17 vCPU-minutes."]}}